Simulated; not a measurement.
{"formula": "Sc5Pt2Ga5", "space_group": "C2/m", "property": "electric field gradients and quadrupole couplings", "method": {"name": "r²SCAN", "program": "dft", "known_error": "These runs use's own PAW data, which differ from the ground state's."}, "notes": ["The gradients are for atoms at rest. Vzz is the tensor's principal value of largest size. A coupling is the size of eQVzz/h, for the isotope's tabulated quadrupole moment Q (Stone, IAEA, INDC(NDS)-0833, 2021). A site's number counts its element's sites in the structure's order.", "Spin–orbit coupling is left out, which can move the gradients at and beside Pt. In our tests it moved some heavy elements' by next to nothing, and Bi's in Bi₂Se₃ by over half.", "We haven't compared a gradient at Pt with measurement, so the known error doesn't cover it."], "caution": "Some of these results are doubtful; see the notes after them.", "values": {"sites": {"Sc1": {"Vzz_1e21_V_per_m2": -2.53, "asymmetry": 0.92, "isotope": "45Sc", "quadrupole_coupling_size_MHz": 13.4, "highest_NQR_line_MHz": 2.62}, "Sc2": {"Vzz_1e21_V_per_m2": -3.65, "asymmetry": 0.1, "isotope": "45Sc", "quadrupole_coupling_size_MHz": 19.4, "highest_NQR_line_MHz": 4.15}, "Sc3": {"Vzz_1e21_V_per_m2": -3.28, "asymmetry": 0.97, "isotope": "45Sc", "quadrupole_coupling_size_MHz": 17.5, "highest_NQR_line_MHz": 3.36}, "Pt": {"Vzz_1e21_V_per_m2": 27.7, "asymmetry": 0.36, "Vzz_axis": "towards a neighbouring Ga"}, "Ga1": {"Vzz_1e21_V_per_m2": -2.41, "asymmetry": 0.8, "isotope": "69Ga", "quadrupole_coupling_size_MHz": 9.97, "highest_NQR_line_MHz": 5.5}, "Ga2": {"Vzz_1e21_V_per_m2": 7.53, "asymmetry": 0.86, "isotope": "69Ga", "quadrupole_coupling_size_MHz": 31.1, "highest_NQR_line_MHz": 17.4}, "Ga3": {"Vzz_1e21_V_per_m2": 7.39, "asymmetry": 0.91, "isotope": "69Ga", "quadrupole_coupling_size_MHz": 30.6, "highest_NQR_line_MHz": 17.3}}}, "structure": {"cell": {"a": 14.435, "b": 4.289, "c": 9.037, "beta": 127.87}, "sites": [["Sc", "2a", 0, 0, 0], ["Sc", "4i", 0.1328, 0, 0.8377], ["Sc", "4i", 0.1596, 0, 0.4908], ["Pt", "4i", 0.3413, 0, 0.9066], ["Ga", "2d", 0, 0.5, 0.5], ["Ga", "4i", 0.2615, 0, 0.2669], ["Ga", "4i", 0.4639, 0, 0.7573]], "relaxed_in": "r²SCAN", "starting_structure": "a calculated one from the Alexandria database"}, "ground_state": {"method": "r²SCAN", "program": "dft", "energy_above_hull_meV_per_atom": 60, "magnetic_order": "none"}, "notes_on_the_results": {"notes": ["By Löwdin's projections in the DFT code, Pt's d orbitals hold 8.96 electrons, and dxy + dx²−y² − (dxz + dyz)/2 − dz² is −0.04, with z along the axis of Vzz. These counts move charge from anions to cations, so they compare only between sites with like neighbours, and to about 0.03 electron. A positive imbalance makes Vzz more positive, but uneven p orbitals, which aren't counted, often outweigh it.", "The gradient at Pt is what is left of large parts that cancel.", "At Sc1, Sc2, Sc3, Ga1, Ga2 and Ga3, a coarser mesh of k-points may change the gradient by up to a quarter, or by 0.04 × 10²¹ V/m² where it is small.", "Where the asymmetry is near 1, Vzz's sign and axis say little."]}, "run_times": {"this_property": ["r²SCAN single point with electric field gradients (12 atoms, 882 k-points): 3.0 min on 4 vCPUs (Intel Xeon).", "r²SCAN single point with electric field gradients on a coarser k-mesh as a check (12 atoms, 432 k-points): 1.7 min on 4 vCPUs (Intel Xeon).", "r²SCAN single point (12 atoms, 432 k-points): 18 s on 16 vCPUs (AMD EPYC).", "Together these used 24 vCPU-minutes."]}}